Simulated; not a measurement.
{"formula": "SrNiRuO6", "space_group": "C2", "property": "band gap and magnetic moments under pressure", "method": {"name": "r²SCAN+U (U = 2.4 eV on Ni), from cells of slightly less and more volume with the shape and atoms relaxed, at 0 K", "program": "dft", "known_error": "In our tests of r²SCAN on nine mostly stiff crystals without moments, the gap's dE/d ln V was on average 1.0 eV from the measured one and its dE/dP 7 meV per GPa, though a soft crystal's error per GPa can be many times that, and those tests say nothing of a magnet's slopes."}, "notes": ["The remaining notes are on the crystal's structure and ground state.", "r²SCAN+U can choose the wrong magnetic order, or give one to a crystal that really has none."], "caution": "Some of these results are doubtful; see the notes after them.", "values": {"gap_slope_with_pressure_meV_per_GPa": -2.2, "gap_slope_with_log_volume_eV": 0.22, "least_direct_gap_slope_with_log_volume_eV": 0.06, "log_moment_slope_with_log_volume": 0.07, "hydrostatic_bulk_modulus_GPa": 100}, "structure": {"cell": {"a": 4.941, "b": 8.76, "c": 5.373, "beta": 91.28}, "sites": [["Sr", "2a", 0, 0, 0], ["Ni", "2b", 0, 0.3349, 0.5], ["Ru", "2b", 0, 0.6626, 0.5], ["O", "4c", 0.1197, 0.4965, 0.3062], ["O", "4c", 0.1898, 0.8134, 0.3028], ["O", "4c", 0.1877, 0.1983, 0.3045]], "relaxed_in": "r²SCAN+U (U = 2.4 eV on Ni)", "starting_structure": "a calculated one from the Alexandria database"}, "ground_state": {"method": "r²SCAN+U", "program": "dft", "energy_above_hull_meV_per_atom": 74, "band_gap_eV": 0.2, "magnetic_order": "ferromagnetic", "kind_of_order_is_decided_in_this_method": false}, "notes_on_the_results": {"notes": ["With 1% less and more volume (steps of 0.01 in ln V), and the shape and atoms relaxed, in the same magnetic order, the pressure changes by +1.03 and −0.98 GPa, which is a bulk modulus of 100 GPa. Each 1% of volume changes a by 0.21%, b by 0.16% and c by 0.63%, and the angles too.", "The r²SCAN+U gap changes by −2 meV when squeezed and by +2 meV when stretched, so dE/d ln V is 0.22 eV and dE/dP is −2.2 meV per GPa.", "The least direct gap changes by 0 meV when squeezed and by +1 meV when stretched, so its dE/d ln V is 0.06 eV and its dE/dP is −0.6 meV per GPa.", "The integral of the spin density's size, which is 0.24 μB per atom, changes by −0.07% when squeezed and by +0.07% when stretched, so d ln m/d ln V is 0.07. The net moment doesn't change.", "A slope of under 1 eV in the volume is within the method's error, so even its sign is unsure.", "The remaining notes are on the crystal's structure and ground state.", "The magnetic order is undecided, since the lowest states are too close to rank with confidence.", "The crystal has moments on Ru, which has no U, and in our tests on such compounds so narrow a gap in r²SCAN+U was typically a seventh of HSE06's.", "The ground state leaves out spin–orbit coupling, which is strong on Ru, and can change or remove the moments, and with them the order and any gap."]}, "run_times": {"this_property": ["r²SCAN+U relaxation in a fixed cell, 7 runs (9 atoms, 300 k-points, spin-polarised): from 16 s (1 step) to 61 s (6 steps) on 16 vCPUs, summing to 4.5 min.", "r²SCAN+U single point with band energies, 3 runs (9 atoms, 300 k-points, bands at 299 k-points, spin-polarised): 37 to 50 s each on 16 vCPUs (Intel Xeon), summing to 2.1 min.", "Together these used 1.8 vCPU-hours."]}}